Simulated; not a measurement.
{"formula": "Cs2ZrIBr5", "space_group": "I4mm", "property": "orbital make-up of the electronic states", "method": {"name": "r²SCAN+rVV10, with Löwdin's projections of the states", "program": "our DFT code", "known_error": "In our tests on 61 crystals, our DFT code and VASP agreed within 0.05 eV on a centre and 1 point on a share nine times in ten, but another choice of orbitals often changes a share by 10 to 60% of itself, and typically moves a centre by 0.1 eV, or by 0.3 for an early metal's d and 0.7 for a metal's p."}, "notes": ["Our DFT code projects the states on free atoms' orbitals, made orthogonal by Löwdin's method, and our own script averages over energy, so counts and shares are approximate.", "A shell's centre is the mean energy of the middle 80% of its filled states, over all its element's atoms, and its marks are the means around their 10% and 90% points. Its count includes its share of the bonds, so a formally empty shell has one too.", "Energies are from the valence-band top, and states are counted down to −17 eV. A shell may have gaps between its marks, so its centre is a mean and needn't be a level. Weight in a distant band can pull a mark far out, and the centre too.", "The shares of the highest filled and the lowest empty state are means over any states that are degenerate with them. Those within 0.3 eV can differ, since a flatter band nearby can outweigh that state.", "The rest of the states lies in shells that aren't named, such as most elements' outer s, or in no orbital, as between the atoms. Most metals' empty p shells aren't projected on, so their neighbours' counts and shares take in part of that weight.", "The empty d shell of Cs isn't projected on, so the other atoms' shares take in part of that weight.", "These states are calculated without spin–orbit coupling, which would split Br 4p, Cs 5p and I 5p.", "The remaining notes are on the crystal's structure and ground state.", "The gap of a halide in r²SCAN+rVV10 is typically 25 to 35% too narrow, by our tests.", "With spin–orbit coupling a gap in r²SCAN+rVV10 is usually too narrow, so it needn't be nearer the real one than the gap without."], "structure": {"cell": {"a": 7.752, "c": 10.943}, "sites": [["Cs", "4b", 0, 0.5, 0], ["Zr", "2a", 0, 0, 0.2469], ["I", "2a", 0, 0, 0.51], ["Br", "2a", 0, 0, 0.0067], ["Br", "8c", 0.2399, 0.2399, 0.2515]], "relaxed_in": "r²SCAN+rVV10", "starting_structure": "a calculated one from the Alexandria database"}, "values": {"filled_shells": {"Cs 5p": {"electrons_per_atom": 6.0, "centre_eV": -7.03, "lower_mark_eV": -7.1, "upper_mark_eV": -7.0}, "Zr 4d": {"electrons_per_atom": 2.5, "centre_eV": null, "lower_mark_eV": null, "upper_mark_eV": -1.9}, "I 5p": {"electrons_per_atom": 5.4, "centre_eV": -1.02, "lower_mark_eV": -2.6, "upper_mark_eV": -0.2}, "Br 4p": {"electrons_per_atom": 5.5, "centre_eV": -1.85, "lower_mark_eV": -3.0, "upper_mark_eV": -0.8}}, "shares_within_0.3_eV_of_the_valence_band_top_percent": {"I 5p": 62, "Br 4p": 36, "Zr 4d": 1, "the rest": 1}, "shares_within_0.3_eV_of_the_conduction_band_bottom_percent": {"Zr 4d": 79, "Br 4p": 14, "I 5p": 2, "the rest": 5}, "shares_of_the_highest_filled_state_percent": {"I 5p": 66, "Br 4p": 33, "the rest": 1}, "shares_of_the_lowest_empty_state_percent": {"Zr 4d": 82, "Br 4p": 9, "I 5p": 1, "the rest": 7}}, "ground_state": {"method": "r²SCAN+rVV10", "program": "our DFT code", "energy_above_hull_meV_per_atom": 7, "magnetic_order": "none"}, "notes_on_the_results": {"notes": ["Part of Zr 4d lies far down, among the s bands, which pull its lower mark down to −9.7 eV, and can pull its centre too, which comes out at −2.88 eV, so neither is given as a value.", "The highest energy at which Cs 5p holds most of the states is −6.95 eV, and the next band begins 3.10 eV above that."]}, "run_times": {"this_property": ["Our DFT code, r²SCAN+rVV10 single point with density of states (9 atoms, 5×5×5 k-mesh, 10×10×10 k-mesh for the density of states): 19 s on 16 vCPUs (AMD EPYC)."]}}